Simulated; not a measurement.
{"formula": "Sr2Ca6PtAg", "space_group": "Fm-3m", "property": "electric field gradients and quadrupole couplings", "method": {"name": "r²SCAN", "program": "dft", "known_error": "These runs use the DFT code's usual PAW data, as the ground state did."}, "notes": ["The gradients are for atoms at rest. Vzz is the tensor's principal value of largest size. A coupling is the size of eQVzz/h, for the isotope's tabulated quadrupole moment Q (Stone, IAEA, INDC(NDS)-0833, 2021).", "Spin–orbit coupling is left out, which can move the gradients at and beside Pt. In our tests it moved some heavy elements' by next to nothing, and Bi's in Bi₂Se₃ by over half.", "The gradients are those of the magnetic state, whose order, uneven filling of the orbitals or slight distortion can give a site a gradient or an asymmetry that the structure's symmetry forbids. Where it makes a site's atoms differ, the largest is given. An NQR line leaves out the hyperfine field of that order, which would split it.", "The remaining notes are on the crystal's structure and ground state.", "r²SCAN can give a metal moments that are too large, or that the real one lacks, and can choose the wrong order."], "structure": {"cell": {"a": 11.66}, "sites": [["Sr", "8c", 0.25, 0.25, 0.25], ["Ca", "24e", 0.2422, 0, 0], ["Pt", "4a", 0, 0, 0], ["Ag", "4b", 0.5, 0.5, 0.5]], "relaxed_in": "r²SCAN", "starting_structure": "a calculated one from the Alexandria database"}, "values": {"sites": {"Sr": {"Vzz_1e21_V_per_m2": 0.0}, "Ca": {"Vzz_1e21_V_per_m2": -3.97, "asymmetry": 0.0, "Vzz_axis": "along ⟨100⟩ (along its bonds to Ag and Pt)", "isotope": "43Ca", "quadrupole_coupling_size_MHz": 3.92, "highest_NQR_line_MHz": 0.84}, "Pt": {"Vzz_1e21_V_per_m2": 0.0}, "Ag": {"Vzz_1e21_V_per_m2": 0.0}}}, "ground_state": {"method": "r²SCAN", "program": "dft", "energy_above_hull_meV_per_atom": null, "magnetic_order": "ferromagnetic"}, "notes_on_the_results": {"notes": ["Among the atoms of Ca, Vzz lies along 3 different directions.", "The remaining notes are on the crystal's structure and ground state.", "We don't give the energy above the hull, which is in doubt."]}, "run_times": {"this_property": ["r²SCAN single point with electric field gradients (10 atoms, 1,024 k-points, spin-polarised): 6.8 min on 4 vCPUs (Intel Xeon).", "r²SCAN single point with electric field gradients on a coarser k-mesh as a check (10 atoms, 8×8×8 k-mesh, spin-polarised): 2.0 min on 4 vCPUs (Intel Xeon).", "Together these used 35 vCPU-minutes."]}}